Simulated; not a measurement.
{"material": "amorphous SiO₂/largely crystalline HfO₂ with an oxide layer of 50% Ba and 50% Pa", "family": "dipole layers between amorphous silica and largely crystalline hafnia", "design": {"dopant": "Ba", "codopant": "Pa", "share": 50}, "added_cations_1e14_per_cm2": {"Ba": 3.63, "Pa": 3.63}, "method": "Learned potentials made this structure. NEP89 quenched the two films, and PET-MAD relaxed them, and then, with every mass set to 25 u, melted the middle of the stack at 5000 K, held it at 3200 K for 4.5 ps, cooled it to 1400 K in 9 ps and then to 100 K, and relaxed it. r²SCAN at 500 eV (PAW, Γ point, dipole correction) then relaxed it for up to 12 steps, towards 0.12 eV/Å. Atoms tagged 0 stayed where the potentials put them, and those tagged 2 moved as one body. The undoped stacks' and crystalline oxides' values were calculated beforehand in the DFT code, with the same PAW files. A threshold shift is the vacuum step of a blank, which is the same stack with a layer of HfO₂, less this stack's.", "check_against_measurements": "This method missed its check: for six elements, differences between mean shifts were 0.32 V off, where 0.25 was allowed and predicting no change gives 0.44. That supports a large change's direction, and not its size. The other quantities are unchecked. No measured shift was compared for Ba. No measured shift was compared for Pa.", "limits": "There is no silicon channel, gate metal or fixed charge, and the layer was put at the interface by hand. The potentials have no explicit long-range electrostatics. PET-MAD's energies favour large dipoles more than r²SCAN's do, so it probably exaggerates differences between layers. The slab's free faces can set its gap. The melt's height is fixed by an assumed volume for each oxide, which the added thickness mostly repeats.", "note": "This is one small glass. Its step scatters from glass to glass by 0.6 to 1.2 V, depending on the layer, so only the mean of many is a prediction. A state's shares are as the DFT code divides it among the atoms, and another division would give other shares.", "zero_of_the_shifts": "The blank only adds HfO₂ to HfO₂, which should shift nothing, yet its vacuum step lies 0.26 ± 0.05 V from that of the stack with no layer, for an unknown cause. So the zero of these shifts is unsure by about that much, and those from the blank were mostly more negative than the measured ones.", "threshold_shift_of_all_cells_V": {"mean": -0.665, "standard_error": 0.073, "cells": 128, "mean_from_the_stack_with_no_layer": -0.401}, "r2SCAN": {"vacuum_step_hafnia_less_silica_eV": -0.062, "slab_gap_eV": 2.912, "highest_filled_state_shares": {"Si": 0.0, "O": 0.95, "Hf": 0.04, "Ba": 0.0, "Pa": 0.0}, "lowest_empty_state_shares": {"Si": 0.0, "O": 0.13, "Hf": 0.0, "Ba": 0.0, "Pa": 0.86}, "threshold_shift_V": -1.098, "largest_force_left_eV_per_angstrom": 0.748, "dopants": {"Ba": {"effective_coordination_number": 5.81, "oxygen_bond_angstrom": 2.743, "share_of_its_oxygens_on_Si": 0.77, "share_of_its_oxygens_on_Hf": 0.23}, "Pa": {"effective_coordination_number": 5.59, "oxygen_bond_angstrom": 2.184, "share_of_its_oxygens_on_Si": 0.32, "share_of_its_oxygens_on_Hf": 0.59}}, "Si_O_Si_bridges": 39, "oxygens_on_one_Si": 17, "O_O_bonds": 0}, "structure_from_the_learned_potentials": {"cell_angstrom": [10.5, 10.5, 30.0], "elements": "Si Si O O Si O Si O Si Si O O O O O O Si O O Si O O Si O O O O O Si O O O O Si O O Si Si O O Si O Si Si O O Si Si O O O O O O Si O O O O O O O Si O O Si O Si Si O O Si O O O O O O Hf O Hf O O O Hf O O O O O O O Hf O O Hf O O O Hf O Hf Hf Hf Hf O Hf O Hf Hf O Hf O O O O O Hf O O Hf Hf O O Hf Hf O O O O O O O O O Hf Hf O O O Hf O Hf Hf O Ba O O O Ba O O Pa O Pa Ba O O O Pa Pa O O O Ba O", "tags": "0101000011100001110111100100111111100110000111000101011000111001111011102221111221112111112212221111212212212112212121122121211112111222112111121111111111111111111111", "positions_angstrom": [[4.026, 0.804, 6.151], [8.041, 0.816, 12.212], [7.85, 9.579, 5.305], [6.014, 7.702, 9.868], [6.425, 9.243, 6.063], [7.815, 1.216, 8.519], [9.622, 6.257, 5.98], [5.628, 2.714, 8.798], [1.635, 8.095, 9.858], [2.485, 2.574, 10.766], [0.267, 5.739, 11.877], [0.784, 2.546, 5.46], [5.471, 4.987, 5.511], [0.204, 5.222, 5.28], [9.85, 6.064, 7.599], [1.367, 6.619, 9.03], [6.592, 1.628, 9.654], [0.191, 8.559, 10.494], [6.724, 6.075, 7.572], [6.137, 6.461, 9.007], [7.586, 1.75, 10.947], [3.571, 3.694, 10.261], [10.477, 4.242, 11.298], [9.876, 7.841, 5.633], [8.093, 5.905, 5.471], [3.158, 7.68, 14.414], [2.8, 4.302, 5.399], [1.184, 4.244, 7.473], [9.79, 6.7, 12.763], [5.358, 0.796, 10.374], [10.317, 4.424, 9.685], [1.985, 1.855, 9.414], [5.365, 1.997, 12.902], [4.657, 3.939, 9.089], [5.559, 5.146, 9.724], [3.598, 0.368, 7.684], [8.024, 10.09, 8.428], [6.332, 5.118, 16.427], [2.022, 9.563, 9.137], [4.524, 2.376, 5.995], [1.084, 0.961, 5.763], [5.212, 10.276, 5.679], [9.383, 9.387, 5.875], [5.844, 9.481, 13.51], [9.21, 3.672, 12.054], [3.106, 1.398, 11.679], [1.238, 4.073, 5.861], [2.177, 0.593, 8.473], [4.113, 4.438, 7.652], [4.522, 9.983, 12.612], [6.049, 7.687, 5.664], [2.64, 7.84, 11.063], [2.629, 0.649, 5.283], [8.223, 9.388, 9.857], [7.986, 0.699, 17.042], [6.734, 9.429, 7.665], [9.28, 9.691, 7.48], [1.032, 0.646, 7.351], [7.074, 10.066, 12.594], [1.284, 3.291, 11.53], [7.632, 6.095, 16.463], [10.432, 10.447, 5.182], [4.257, 4.004, 6.094], [5.083, 6.022, 15.97], [8.224, 1.717, 13.506], [9.266, 9.023, 11.031], [5.944, 7.892, 13.699], [0.467, 5.274, 8.493], [4.712, 0.984, 11.901], [8.763, 5.812, 13.664], [9.429, 10.435, 11.878], [6.55, 6.152, 5.978], [5.439, 9.882, 24.006], [7.904, 8.463, 22.664], [2.889, 10.006, 24.12], [3.504, 1.512, 18.383], [0.284, 7.541, 13.709], [0.098, 1.212, 22.093], [2.217, 3.051, 18.741], [10.412, 10.034, 24.162], [9.74, 1.459, 23.81], [10.438, 6.143, 15.954], [0.202, 8.433, 22.164], [6.135, 2.773, 19.854], [9.507, 4.797, 23.677], [3.742, 10.033, 19.969], [9.05, 9.707, 20.128], [6.722, 1.712, 17.136], [3.706, 3.032, 20.471], [0.306, 4.757, 22.187], [3.0, 6.663, 24.047], [7.928, 4.611, 22.493], [4.762, 1.251, 20.176], [0.504, 3.122, 23.956], [8.373, 6.489, 24.137], [6.66, 10.067, 22.436], [1.81, 3.326, 16.733], [6.732, 7.329, 20.384], [5.395, 5.025, 21.944], [9.31, 5.645, 17.523], [5.468, 1.407, 22.201], [4.82, 8.274, 19.908], [4.143, 8.346, 23.558], [1.833, 3.118, 22.43], [7.672, 3.031, 18.595], [2.656, 8.372, 22.144], [1.545, 10.069, 22.513], [8.677, 1.199, 18.466], [4.195, 1.159, 23.81], [10.044, 1.061, 20.037], [1.473, 6.826, 20.431], [9.566, 8.138, 23.714], [0.313, 6.549, 24.018], [1.095, 10.103, 20.315], [2.734, 4.911, 22.203], [6.614, 3.996, 15.252], [5.721, 1.85, 24.818], [4.922, 4.547, 19.888], [8.296, 4.894, 19.138], [8.591, 3.069, 24.518], [6.869, 6.438, 22.62], [9.915, 4.643, 20.362], [7.979, 0.979, 23.089], [1.064, 3.095, 20.448], [4.263, 5.046, 23.712], [2.382, 6.454, 18.673], [8.957, 2.793, 20.339], [1.197, 0.35, 16.25], [3.412, 8.156, 18.29], [3.42, 3.123, 23.881], [0.959, 8.316, 18.274], [5.254, 8.488, 21.95], [0.076, 3.342, 14.648], [5.492, 6.875, 23.994], [2.673, 1.254, 22.289], [1.627, 6.573, 22.449], [0.227, 2.111, 16.364], [9.054, 7.479, 18.487], [5.952, 4.402, 24.498], [0.696, 1.568, 18.419], [7.557, 8.674, 19.07], [6.337, 10.21, 20.316], [10.387, 8.1, 20.049], [6.781, 2.916, 23.579], [7.816, 9.624, 17.218], [4.718, 1.913, 15.506], [5.818, 10.013, 15.023], [9.432, 6.528, 20.969], [0.522, 5.119, 18.682], [1.87, 9.49, 13.07], [2.98, 4.82, 13.847], [8.806, 7.762, 11.958], [1.648, 5.614, 14.945], [3.377, 4.663, 18.526], [2.176, 10.09, 18.078], [8.485, 8.326, 15.144], [4.074, 6.431, 20.016], [5.811, 8.317, 18.1], [2.533, 6.453, 16.643], [8.556, 3.668, 14.183], [4.421, 8.028, 16.065], [9.015, 1.023, 15.85], [3.54, 9.873, 16.353], [9.098, 3.595, 16.969], [4.46, 6.47, 12.204], [6.047, 4.414, 17.887]]}, "structure_after_r2SCAN": {"cell_angstrom": [10.5, 10.5, 30.0], "elements": "Si Si O O Si O Si O Si Si O O O O O O Si O O Si O O Si O O O O O Si O O O O Si O O Si Si O O Si O Si Si O O Si Si O O O O O O Si O O O O O O O Si O O Si O Si Si O O Si O O O O O O Hf O Hf O O O Hf O O O O O O O Hf O O Hf O O O Hf O Hf Hf Hf Hf O Hf O Hf Hf O Hf O O O O O Hf O O Hf Hf O O Hf Hf O O O O O O O O O Hf Hf O O O Hf O Hf Hf O Ba O O O Ba O O Pa O Pa Ba O O O Pa Pa O O O Ba O", "tags": "0101000011100001110111100100111111100110000111000101011000111001111011102221111221112111112212221111212212212112212121122121211112111222112111121111111111111111111111", "positions_angstrom": [[4.026, 0.804, 6.151], [8.102, 1.121, 12.192], [7.85, 9.579, 5.305], [6.424, 7.603, 10.001], [6.425, 9.243, 6.063], [7.815, 1.216, 8.519], [9.622, 6.257, 5.98], [5.628, 2.714, 8.798], [1.645, 8.12, 9.862], [2.495, 2.605, 10.723], [0.263, 5.921, 11.673], [0.784, 2.546, 5.46], [5.471, 4.987, 5.511], [0.204, 5.222, 5.28], [9.85, 6.064, 7.599], [1.338, 6.645, 9.032], [6.637, 1.686, 9.638], [0.255, 8.704, 10.546], [6.724, 6.075, 7.572], [6.31, 6.415, 9.073], [7.628, 1.998, 10.888], [3.586, 3.693, 10.215], [10.552, 4.354, 11.295], [9.876, 7.841, 5.633], [8.093, 5.905, 5.471], [3.385, 8.06, 14.426], [2.8, 4.302, 5.399], [1.184, 4.244, 7.473], [9.982, 6.865, 12.738], [5.461, 0.801, 10.366], [10.321, 4.406, 9.674], [1.944, 1.866, 9.397], [5.316, 2.157, 12.808], [4.678, 3.956, 9.078], [5.554, 5.167, 9.728], [3.598, 0.368, 7.684], [8.024, 10.09, 8.428], [6.666, 5.669, 16.421], [2.037, 9.562, 9.097], [4.524, 2.376, 5.995], [1.084, 0.961, 5.763], [5.212, 10.276, 5.679], [9.383, 9.387, 5.875], [6.008, 9.705, 13.465], [9.398, 3.765, 12.194], [3.127, 1.391, 11.584], [1.238, 4.073, 5.861], [2.177, 0.593, 8.473], [4.113, 4.438, 7.652], [4.647, 10.08, 12.579], [6.049, 7.687, 5.664], [2.712, 7.878, 11.012], [2.629, 0.649, 5.283], [8.296, 9.492, 9.888], [8.481, 1.363, 16.908], [6.734, 9.429, 7.665], [9.28, 9.691, 7.48], [1.032, 0.646, 7.351], [7.189, 10.306, 12.52], [1.384, 3.429, 11.514], [7.906, 6.728, 16.497], [10.432, 10.447, 5.182], [4.257, 4.004, 6.094], [5.375, 6.521, 15.994], [8.096, 2.033, 13.488], [9.348, 9.246, 11.086], [6.188, 8.14, 13.726], [0.467, 5.274, 8.493], [4.749, 1.069, 11.842], [9.046, 5.987, 13.723], [9.503, 10.724, 11.839], [6.55, 6.152, 5.978], [5.904, 10.533, 24.004], [8.369, 9.114, 22.662], [3.354, 10.657, 24.118], [4.046, 2.142, 18.358], [0.615, 7.626, 13.583], [0.555, 1.881, 22.079], [2.744, 3.654, 18.796], [10.877, 10.684, 24.16], [10.205, 2.11, 23.808], [10.772, 6.854, 16.022], [0.651, 9.09, 22.163], [6.596, 3.415, 19.858], [9.972, 5.448, 23.675], [4.189, 10.669, 19.949], [9.481, 10.433, 20.036], [7.14, 2.213, 17.222], [4.173, 3.662, 20.488], [0.758, 5.405, 22.184], [3.465, 7.314, 24.045], [8.394, 5.262, 22.491], [5.262, 1.888, 20.147], [0.969, 3.773, 23.954], [8.838, 7.14, 24.135], [7.125, 10.718, 22.434], [2.119, 3.996, 16.846], [7.173, 8.065, 20.259], [5.871, 5.688, 21.927], [9.622, 6.335, 17.544], [5.933, 2.058, 22.199], [5.281, 8.896, 19.889], [4.608, 8.996, 23.556], [2.298, 3.769, 22.428], [8.124, 3.658, 18.582], [3.121, 9.023, 22.142], [2.01, 10.72, 22.511], [9.462, 1.959, 18.129], [4.66, 1.81, 23.808], [10.537, 1.685, 20.044], [1.846, 7.449, 20.459], [10.031, 8.789, 23.712], [0.778, 7.2, 24.016], [1.547, 10.71, 20.352], [3.199, 5.561, 22.201], [6.964, 4.503, 15.292], [6.186, 2.5, 24.816], [5.372, 5.194, 19.894], [8.669, 5.522, 19.189], [9.056, 3.72, 24.516], [7.334, 7.088, 22.618], [10.321, 5.306, 20.377], [8.444, 1.63, 23.087], [1.518, 3.796, 20.436], [4.728, 5.697, 23.71], [2.766, 7.085, 18.703], [9.407, 3.375, 20.255], [1.454, 0.957, 16.326], [3.845, 8.757, 18.291], [3.885, 3.774, 23.879], [1.395, 8.95, 18.364], [5.726, 9.138, 21.934], [0.433, 3.877, 14.778], [5.957, 7.526, 23.992], [3.138, 1.905, 22.287], [2.092, 7.224, 22.447], [0.607, 2.665, 16.593], [9.439, 8.149, 18.519], [6.417, 5.053, 24.496], [1.359, 2.097, 18.549], [7.957, 9.413, 18.944], [6.81, 10.896, 20.282], [10.756, 8.733, 20.085], [7.246, 3.567, 23.577], [8.442, 10.283, 17.038], [5.098, 2.284, 15.455], [5.999, 10.304, 14.961], [9.804, 7.18, 21.041], [0.839, 5.854, 18.696], [2.017, 9.654, 12.966], [3.174, 5.202, 13.924], [8.965, 8.041, 12.128], [1.919, 6.048, 15.078], [3.8, 5.315, 18.564], [2.645, 10.674, 18.178], [8.667, 8.666, 14.983], [4.5, 7.076, 20.039], [6.22, 9.085, 18.01], [2.892, 7.064, 16.695], [8.904, 3.857, 14.376], [4.661, 8.518, 16.058], [9.314, 1.946, 15.623], [3.767, 10.384, 16.343], [9.346, 4.331, 16.921], [4.635, 6.7, 12.278], [6.452, 4.996, 17.905]]}, "run_times": ["melt and quench of 2 cells with the learned potential PET-MAD, 64 runs (166 atoms): 2,533 to 7,048 s each on 4 vCPUs (AMD EPYC, Intel Xeon).", "r²SCAN relaxation, 128 runs (166 atoms): 292 to 1,799 s each on 16 vCPUs (AMD EPYC, Intel Xeon).", "HSE06 single point, 4 runs (166 atoms): 450 to 884 s each on 16 vCPUs (AMD EPYC, Intel Xeon)."]}